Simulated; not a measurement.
{"formula": "Rh3BiTe", "space_group": "Pmc2_1", "property": "band gap", "method": {"name": "HSE06, without phonons or spin–orbit coupling", "program": "dft", "known_error": "In our tests HSE06 closed several narrow gaps, of up to 0.3 eV, and an optical one of 0.75 eV. A zero can also be false where the real crystal has a lower symmetry."}, "notes": ["The calculation keeps the crystal's symmetry, so it could miss a gap that needs orbitals or charges to order, or atoms to pair."], "values": {"band_gap_eV": 0.0, "band_gap_with_spin_orbit_eV": null}, "structure": {"cell": {"a": 4.203, "b": 7.534, "c": 6.363}, "sites": [["Rh", "2a", 0, 0.0618, 0], ["Rh", "2a", 0, 0.3081, 0.4205], ["Rh", "2b", 0.5, 0.1833, 0.6985], ["Bi", "2b", 0.5, 0.1634, 0.251], ["Te", "2a", 0, 0.3655, 0.8091]], "relaxed_in": "r²SCAN", "starting_structure": "a calculated one from the Alexandria database"}, "ground_state": {"method": "r²SCAN", "program": "dft", "energy_above_hull_meV_per_atom": 97, "band_gap_eV": 0.0, "band_gap_with_spin_orbit_eV": 0.0, "magnetic_order": "none"}, "notes_on_the_results": {"notes": ["HSE06 with spin–orbit coupling wasn't run, since so plain a metal would have no gap with it either."]}, "run_times": {"this_property": ["HSE06 single point with band energies (10 atoms, 108 k-points, bands at 10 k-points): 56 s on 16 vCPUs (AMD EPYC).", "HSE06 single point (10 atoms, 108 k-points): 33 s on 16 vCPUs (AMD EPYC).", "Together these used 24 vCPU-minutes."]}}